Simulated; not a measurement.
{"formula": "Zr4O5N2", "space_group": "I4cm", "property": "effective masses", "method": {"name": "r²SCAN without spin–orbit coupling or phonons, as the bare bands' conductivity masses, averaged over each edge's carriers at 300 K", "program": "The DFT code and BoltzTraP2 26.3.1", "known_error": "In our tests against HSE06 with spin–orbit coupling, r²SCAN's mean masses were 8% off for the electrons of 12 semiconductors and 13% off for the holes of nine, which were mostly too light."}, "notes": ["A carrier's mass is the harmonic mean over directions.", "The distance to the next band is the least at one k-point, among the states within 0.1 eV of the edge.", "Coordinates of k are in the reciprocal axes of the conventional cell.", "The remaining notes are on the crystal's structure and ground state.", "The gap in r²SCAN is typically 20 to 30% too narrow, by our tests."], "caution": "The crystal's structure or ground state is in some doubt; see the notes after the results.", "values": {"electron_mass_mₑ": 0.86, "electron_masses_by_direction_mₑ": {"in the ab plane": 0.8, "along c": 1.0}, "electron_density_of_states_mass_mₑ": 0.85, "effective_density_of_conduction_states_at_300_K_per_cm3": 2e+19, "conduction_bottom_at": "Γ", "distance_to_the_next_conduction_band_eV": 0.39, "hole_mass_mₑ": 1.9, "hole_masses_by_direction_mₑ": {"in the ab plane": 4.0, "along c": 0.94}, "hole_density_of_states_mass_mₑ": 4.0, "effective_density_of_valence_states_at_300_K_per_cm3": 2e+20, "valence_top_at": "zone-boundary point k = (1, 0, 0)", "distance_to_the_next_valence_band_eV": 0.0}, "structure": {"cell": {"a": 10.21, "c": 10.089}, "sites": [["Zr", "4a", 0, 0, 0], ["Zr", "4b", 0.5, 0, 0.0346], ["Zr", "8c", 0.229, 0.729, 0.0233], ["Zr", "16d", 0.0297, 0.2443, 0.2508], ["O", "8c", 0.122, 0.622, 0.1802], ["O", "16d", 0.1036, 0.137, 0.6262], ["O", "16d", 0.1169, 0.1495, 0.8808], ["N", "8c", 0.1105, 0.6105, 0.8914], ["N", "8c", 0.1365, 0.6365, 0.6127]], "relaxed_in": "r²SCAN", "starting_structure": "a calculated one from the Materials Project"}, "ground_state": {"method": "r²SCAN", "program": "dft", "energy_above_hull_meV_per_atom": 1, "magnetic_order": "none"}, "notes_on_the_results": {"notes": ["Two bands meet at the valence top.", "The remaining notes are on the crystal's structure and ground state.", "Learned potentials relaxed some other structures of this formula and put them higher, and DFT didn't calculate them, so one may still be lower."]}, "run_times": {"this_property": ["r²SCAN single point with band energies, 5 runs (44 atoms, 3×3×3 k-mesh): from 20 s (bands at 17 k-points) to 2.3 min (bands at 320 k-points) on 16 vCPUs (AMD EPYC), summing to 7.5 min.", "BoltzTraP2, band interpolation and Boltzmann transport (44 atoms, 5 bands, 313 irreducible k-points): 3 s on 4 vCPUs (AMD EPYC).", "Together these used 2.0 vCPU-hours."]}}